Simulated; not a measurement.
{"formula": "BaPt2SnBi", "space_group": "P2_1/m", "property": "electric field gradients and quadrupole couplings", "method": {"name": "r²SCAN+rVV10", "program": "dft", "known_error": "These runs use's own PAW data, which differ from the ground state's."}, "notes": ["Spin–orbit coupling is left out, which can move the gradients at and beside Pt, Sn and Bi. In our tests it moved some heavy elements' by next to nothing, and Bi's in Bi₂Se₃ by over half."], "structure": {"cell": {"a": 4.972, "b": 4.817, "c": 10.408, "beta": 92.81}, "sites": [["Ba", "2e", 0.2381, 0.25, 0.2439], ["Pt", "2e", 0.2666, 0.25, 0.6379], ["Pt", "2e", 0.8193, 0.25, 0.0033], ["Sn", "2e", 0.3054, 0.25, 0.8952], ["Bi", "2e", 0.7535, 0.25, 0.5015]], "relaxed_in": "r²SCAN+rVV10", "starting_structure": "a calculated one from the Open Quantum Materials Database"}, "values": {"sites": {"Ba": {"Vzz_1e21_V_per_m2": 3.35, "asymmetry": 0.46, "isotope": "137Ba", "quadrupole_coupling_size_MHz": 19.1, "highest_NQR_line_MHz": 9.9}, "Pt1": {"Vzz_1e21_V_per_m2": -7.92, "asymmetry": 0.68}, "Pt2": {"Vzz_1e21_V_per_m2": 30.9, "asymmetry": 0.27}, "Sn": {"Vzz_1e21_V_per_m2": -8.24, "asymmetry": 0.58}, "Bi": {"Vzz_1e21_V_per_m2": -38.1, "asymmetry": 0.41, "Vzz_axis": "at 59° to its shortest bond (to Pt)", "isotope": "209Bi", "quadrupole_coupling_size_MHz": 389, "highest_NQR_line_MHz": 63.9}}}, "ground_state": {"method": "r²SCAN+rVV10", "program": "dft", "energy_above_hull_meV_per_atom": 0, "magnetic_order": "none"}, "notes_on_the_results": {"notes": ["The gradients are for atoms at rest. Vzz is the tensor's principal value of largest size. A coupling is the size of eQVzz/h, for the isotope's tabulated quadrupole moment Q (Stone, IAEA, INDC(NDS)-0833, 2021, and for Bi arXiv:2503.19488). A site's number counts its element's sites in the structure's order.", "By Löwdin's projections in the DFT code, Bi's p orbital along the axis of Vzz holds 1.19 electrons, and the two across it 1.01 each on average. These counts move charge from anions to cations, so they compare only between sites with like neighbours, and to about 0.03 electron. In our tests an imbalance of under 0.2 electron followed the gradient poorly.", "The gradient at Pt1 and Pt2 is what is left of large parts that cancel.", "At Ba, Pt1, Pt2 and Sn, a coarser mesh of k-points may change the gradient by up to a quarter, or by 0.04 × 10²¹ V/m² where it is small.", "We haven't compared a gradient at Pt1 and Pt2 with measurement, so the known error doesn't cover it."]}, "run_times": {"this_property": ["r²SCAN+rVV10 single point with electric field gradients (10 atoms, 1,690 k-points): 2.3 min on 16 vCPUs (Intel Xeon).", "r²SCAN+rVV10 single point with electric field gradients on a coarser k-mesh as a check (10 atoms, 756 k-points): 1.9 min on 4 vCPUs (Intel Xeon).", "r²SCAN+rVV10 single point (10 atoms, 360 k-points): 22 s on 16 vCPUs (AMD EPYC).", "Together these used 51 vCPU-minutes."]}}